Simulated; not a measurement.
{"formula": "CoRu", "space_group": "Pmma", "property": "dilute substitutional solute", "of": {"solute": "Cu"}, "method": {"name": "r²SCAN supercell, relaxed in a fixed cell and corrected for its strain", "program": "dft", "known_error": "In pure non-magnetic metals, plain r²SCAN missed 22 measured heats of solution by 0.13 eV on average and up to 0.5, 32 changes of volume by 0.6 Å³ and up to 3.8, with transition metals' the worst, and 18 bindings with a vacancy by 0.07 eV and up to 0.2, and all three heats at saturation were 0.3 to 0.7 eV too high; no compound was checked; no magnet was checked in this functional."}, "notes": ["One atom of Cu took the place of one of Co or Ru in an antiferromagnetic supercell of 64 atoms that repeats every 9.8 Å, and the atoms were relaxed in the fixed cell. Each of two unlike sites was calculated.", "No site between the atoms was calculated. Each relaxation kept its starting symmetry, so a lower form with less would have been missed. Zero-point motion and the entropy of vibrations are left out.", "The remaining notes are on the crystal's structure and ground state.", "r²SCAN puts the magnetic metals Cr, Fe and Co too low in energy beside many of their compounds, so one that has been made can seem unstable, most of all where that element is among its competing phases.", "r²SCAN can give a metal moments that are too large, or that the real one lacks, and can choose the wrong order."], "structure": {"cell": {"a": 4.134, "b": 2.654, "c": 4.422}, "sites": [["Co", "2e", 0.25, 0, 0.1644], ["Ru", "2f", 0.25, 0.5, 0.6747]], "relaxed_in": "r²SCAN", "starting_structure": "an ordered model of a disordered alloy, made by putting other elements into a structure from the Materials Project or the Crystallography Open Database and relaxing it with the learned potential PET-OMat"}, "values": {"replaces": "Co", "heat_of_solution_from_its_element_eV": 0.36, "chemical_potential_of_the_replaced_atom_for_that_heat_from_its_element_eV": 0.0, "heat_of_solution_at_saturation_eV": 0.36, "change_of_volume_Å3_per_solute_atom": 1.4}, "ground_state": {"method": "r²SCAN", "program": "dft", "energy_above_hull_meV_per_atom": 183, "magnetic_order": "antiferromagnetic"}, "notes_on_the_results": {"notes": ["Its heat of solution on Co is 0.36 eV, counted from fcc Cu (space group Fm-3m). That is for the growth of the host that favours the solute most, with a chemical potential, counted from the element at 0 K, of 0.00 eV for Co, in equilibrium with elemental Ru. It would be 0.43 eV on Ru, in the growth that favours each. None of the compounds of Cu that were calculated would form first in that growth, so the heat at saturation is the same. The higher that is, the less dissolves. The host lies 183 meV per atom above its competing phases, which set the chemical potentials. Its own atoms' are on average that much higher, and one element's may be several times that, which would shift the heats.", "Relaxing moves the nearest atoms: 4 Co by 0.02 Å outwards on average; 8 Ru by 0.02 Å outwards on average. By the cell's stress and the host's bulk modulus, each atom of Cu would swell the crystal by 1.4 Å³, or 11% of a mean atom's volume. The Cu itself has next to no moment. The cell has a net moment of 1.52 μB."]}, "run_times": {"this_property": ["Choice of a supercell: 3 s on 16 vCPUs (AMD EPYC).", "r²SCAN single point, 7 runs (spin-polarised): from 17 s (8 atoms, 1,728 k-points) to 2.3 min (64 atoms, 3×3×3 k-mesh) on 16 vCPUs (AMD EPYC), summing to 9.0 min.", "r²SCAN single point, 2 runs (64 atoms, 6×6×6 k-mesh, spin-polarised): 6.1 to 6.3 min each on 32 vCPUs (AMD EPYC).", "r²SCAN relaxation in a fixed cell, 4 runs (64 atoms, 3×3×3 k-mesh, spin-polarised): from 2.0 min (4 steps) to 3.1 min (5 steps) on 16 vCPUs (AMD EPYC), summing to 10 min.", "Together these used 12 vCPU-hours.", "Its runs, timed or not, include those on the perfect crystal, but not any shared ones behind its elements' energies and its competing phases."]}}